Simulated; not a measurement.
{"formula": "Er3NiGaS7", "space_group": "P6_3", "property": "effective masses", "method": {"name": "r²SCAN without spin–orbit coupling or phonons, as the bare bands' conductivity masses, averaged over each edge's carriers at 300 K", "program": "Our DFT code and BoltzTraP2 26.3.1", "known_error": "We have no test on magnets or on bands as narrow as its electrons', whose masses depend strongly on the functional, and whose real carriers often hop as small polarons."}, "notes": ["A carrier's mass is the harmonic mean over directions.", "The distance to the next band is the least at one k-point, among the states within 0.1 eV of the edge.", "Real 4f levels, which are left out, can lie within the gap, and then take the place of a band edge.", "The moments are held in their order, which a real crystal may have lost at 300 K. Another order, even of nearly the same energy, can halve or double a heavy mass.", "Coordinates of k are in the reciprocal axes of the conventional cell.", "The remaining notes are on the crystal's structure and ground state.", "Er is calculated as trivalent, with its 4f electrons held in the core, so their moment and levels are left out. Its PAW file is pslibrary's, regenerated with an added f projector that was set by agreement with VASP.", "r²SCAN can choose the wrong magnetic order, or give one to a crystal that really has none."], "caution": "Some of these results are doubtful; see the notes after them.", "structure": {"cell": {"a": 9.484, "c": 6.123}, "sites": [["Er", "6c", 0.1559, 0.3766, 0], ["Ni", "2a", 0, 0, 0.3358], ["Ga", "2b", "1/3", "2/3", 0.4273], ["S", "2b", "1/3", "2/3", 0.7933], ["S", "6c", 0.087, 0.567, 0.2671], ["S", "6c", 0.1027, 0.2336, 0.5962]], "relaxed_in": "r²SCAN", "starting_structure": "a calculated one from the Materials Project"}, "values": {"electron_mass_mₑ": 6.2, "electron_masses_by_direction_mₑ": {"in the ab plane": 6.8, "along c": 5.3}, "electron_density_of_states_mass_mₑ": 6.7, "effective_density_of_conduction_states_at_300_K_per_cm3": 4.4e+20, "conduction_bottom_at": "L", "distance_to_the_next_conduction_band_of_its_spin_eV": 0.0, "hole_mass_mₑ": 2.2, "hole_masses_by_direction_mₑ": {"in the ab plane": 1.8, "along c": 4.0}, "hole_density_of_states_mass_mₑ": 6.1, "effective_density_of_valence_states_at_300_K_per_cm3": 3.8e+20, "valence_top_at": "near k = (0.17, 0.04, 0.32)", "distance_to_the_next_valence_band_of_its_spin_eV": 0.0}, "ground_state": {"method": "r²SCAN", "program": "our DFT code", "energy_above_hull_meV_per_atom": 14, "magnetic_order_without_4f_moments": "antiferromagnetic"}, "notes_on_the_results": {"notes": ["HSE06 puts the valence top at Γ, so the holes' masses may differ from these.", "The gap of these bands, 1.59 eV, is well under HSE06's, 2.84, but HSE06 can overstate the gaps of such compounds, so either may be the nearer.", "The remaining notes are on the crystal's structure and ground state.", "Without a U, the gap in r²SCAN of a compound with moments on an open d shell can be several times too narrow."]}, "run_times": {"this_property": ["Our DFT code, r²SCAN single point with band energies, 6 runs (24 atoms, 96 k-points, spin-polarised): from 35 s (bands at 1 k-point) to 3.4 min (bands at 320 k-points) on 16 vCPUs (AMD EPYC), summing to 13 min.", "BoltzTraP2, band interpolation and Boltzmann transport (24 atoms, 14 bands, 497 irreducible k-points): 7 s on 4 vCPUs (AMD EPYC).", "Together these used 3.5 vCPU-hours."]}}